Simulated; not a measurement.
{"fragment": "SiH3Cl", "formula": "SiH3Cl", "face": "Ru(0001)", "about": "Part of a network of reactions for the thermal atomic layer deposition of Ru on itself. The slab was cut from the crystal at rev-vdW-DF2's lattice (a = 2.711, c = 4.276 Å), and is 6.4 Å thick, with its lowest 50% of atoms held. In rev-vdW-DF2's tests of this slab with Cl, CO and an adatom, a finer k-mesh than the energies' moved an energy of adsorption by up to 0.01 eV (0.5%), a wider cell (where the site was the same) by 0.01 eV (0.6%), and more held layers by 0.07 eV (3.3%), where the percentages are of those energies' mean size.", "method": "Plane-wave PAW DFT. rev-vdW-DF2 made the structures and vibrations, from starts that learned potentials proposed, and r²SCAN+rVV10, optB88-vdW and RPBE are single points on those structures. optB88-vdW is close kin to rev-vdW-DF2, so their agreement shows little, and RPBE has no dispersion, so it binds large fragments too weakly. A star marks what is adsorbed. Each fragment is alone in its cell on a clean face, where a film that grows is crowded and rough. Energies are electronic, with no zero-point energy unless they say so. The slab is Ru64, with its lowest 32 atoms held, in a cell of 1.02 nm² by 25 Å, with a dipole correction. Its k-mesh is 2×2 shifted for structures and 3×3 shifted for energies, which are extrapolated from a Gaussian smearing of 0.2 eV. Each energy had a search for lower electronic states. rev-vdW-DF2's also tested for a magnet, and the other methods have spin only where it found one. Free molecules and solids were relaxed in rev-vdW-DF2 too, in cells and meshes of their own, and each method has one cutoff for them and the slab. Atoms count as bonded within 1.22 times the sum of their covalent radii plus 0.1 Å, and hollows of different stacking aren't told apart. Wavenumbers are with the slab held still, so by the reduced mass the stretch of a bond to one of its atoms is too low, by up to about half where that atom is much the lighter.", "search": "The learned potential PET-MAD relaxed 40 starts, which were made by bringing the free molecule down onto the face, so a form that lies behind a barrier isn't among them. Another learned potential relaxed 96 more starts. DFT relaxed 4 of the proposed structures.", "known_errors": ["Against 9 binding energies of H, O and small molecules on Ru, Rh and Ir, derived from measurements, the mean absolute error was 0.33 eV (29% of the mean size) in rev-vdW-DF2, 0.49 (43%) in r²SCAN+rVV10, 0.33 (29%) in optB88-vdW and 0.29 (25%) in RPBE. In rev-vdW-DF2, all of them were too strong. RPBE's error is mostly that of NH₃ and two alkanes, which it binds too weakly or not at all. In rev-vdW-DF2, 7 differences between them of over 0.2 eV (0.61 on average) were 25% off, and 100% had the right sign. So rev-vdW-DF2 missed our pass mark (0.2 eV and 25%, with differences under 50% off and 85% right in sign). Trends between faces are barely tested. No measured case had a halogen, a precursor or a large ligand, or was on Mo or a compound.", "A random 75 early fragments were searched again, about three times as hard and from another seed. In rev-vdW-DF2 that found a state over 0.1 eV lower (3% of a mean formation energy) in 6 of them, by at most 0.8 eV. The larger ones among them had had about 50 to 65 starts on PET-MAD, where later ones have 112."], "first_starts_that_became_something_else_on_PET-MAD": {"SiH2Cl* + H*": 32, "SiCl* + 3 H*": 5, "SiHCl* + 2 H*": 3}, "outcome": "No minimum was found in which it stays whole. In rev-vdW-DF2 the lowest of its starts relaxed to SiCl* + 3 H*.", "run_times": ["a search for a fragment's poses with the learned potential PET-MAD (69 atoms): 170 s on 16 vCPUs (Intel Xeon).", "relaxations with a learned potential, and not DFT (69 atoms): 24 s on one shared H100.", "rev-vdW-DF2 relaxation of a slab, 5 runs (64 to 69 atoms): 29 to 218 s each on 16 vCPUs (AMD EPYC, Intel Xeon).", "rev-vdW-DF2 single point on a slab, with a search for lower electronic states, 2 runs (64 atoms): 18 to 319 s each on 16 vCPUs (AMD EPYC).", "r²SCAN+rVV10 single point on a slab, with a search for lower electronic states (64 atoms): 115 s on 16 vCPUs (AMD EPYC).", "optB88-vdW single point on a slab, with a search for lower electronic states (64 atoms): 35 s on 16 vCPUs (AMD EPYC).", "RPBE single point on a slab, with a search for lower electronic states (64 atoms): 31 s on 16 vCPUs (AMD EPYC)."]}